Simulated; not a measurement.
{"material": "amorphous SiO₂/largely crystalline HfO₂ with an oxide layer of 50% In and 50% Li", "family": "dipole layers between amorphous silica and largely crystalline hafnia", "design": {"dopant": "Li", "codopant": "In", "share": 50}, "added_cations_1e14_per_cm2": {"In": 3.63, "Li": 3.63}, "method": "Learned potentials made this structure. NEP89 quenched the two films, and PET-MAD relaxed them, and then, with every mass set to 25 u, melted the middle of the stack at 5000 K, held it at 3200 K for 4.5 ps, cooled it to 1400 K in 9 ps and then to 100 K, and relaxed it. r²SCAN at 500 eV (PAW, Γ point, dipole correction) then relaxed it for up to 12 steps, towards 0.12 eV/Å. Atoms tagged 0 stayed where the potentials put them, and those tagged 2 moved as one body. The undoped stacks' and crystalline oxides' values were calculated beforehand in the DFT code, with the same PAW files. A threshold shift is the vacuum step of a blank, which is the same stack with a layer of HfO₂, less this stack's.", "check_against_measurements": "This method missed its check: for six elements, differences between mean shifts were 0.32 V off, where 0.25 was allowed and predicting no change gives 0.44. That supports a large change's direction, and not its size. The other quantities are unchecked. No measured shift was compared for In. No measured shift was compared for Li.", "limits": "There is no silicon channel, gate metal or fixed charge, and the layer was put at the interface by hand. The potentials have no explicit long-range electrostatics. PET-MAD's energies favour large dipoles more than r²SCAN's do, so it probably exaggerates differences between layers. The slab's free faces can set its gap. The melt's height is fixed by an assumed volume for each oxide, which the added thickness mostly repeats.", "note": "This is one small glass. Its step scatters from glass to glass by 0.6 to 1.2 V, depending on the layer, so only the mean of many is a prediction. A state's shares are as the DFT code divides it among the atoms, and another division would give other shares.", "zero_of_the_shifts": "The blank only adds HfO₂ to HfO₂, which should shift nothing, yet its vacuum step lies 0.26 ± 0.05 V from that of the stack with no layer, for an unknown cause. So the zero of these shifts is unsure by about that much, and those from the blank were mostly more negative than the measured ones.", "threshold_shift_of_all_cells_V": {"mean": -0.662, "standard_error": 0.074, "cells": 127, "mean_from_the_stack_with_no_layer": -0.394}, "r2SCAN": {"vacuum_step_hafnia_less_silica_eV": -0.518, "slab_gap_eV": 3.226, "highest_filled_state_shares": {"Si": 0.0, "O": 0.95, "Hf": 0.05, "In": 0.0, "Li": 0.0}, "lowest_empty_state_shares": {"Si": 0.0, "O": 0.5, "Hf": 0.12, "In": 0.36, "Li": 0.01}, "threshold_shift_V": -1.503, "largest_force_left_eV_per_angstrom": 0.108, "dopants": {"In": {"effective_coordination_number": 4.48, "oxygen_bond_angstrom": 2.113, "share_of_its_oxygens_on_Si": 0.21, "share_of_its_oxygens_on_Hf": 0.84}, "Li": {"effective_coordination_number": 3.27, "oxygen_bond_angstrom": 1.984, "share_of_its_oxygens_on_Si": 0.58, "share_of_its_oxygens_on_Hf": 0.58}}, "Si_O_Si_bridges": 42, "oxygens_on_one_Si": 12, "O_O_bonds": 0}, "structure_from_the_learned_potentials": {"cell_angstrom": [10.5, 10.5, 28.0], "elements": "Si O O Si O O Si O O O O O O O O O O O Si Si O Si O O O O Si Si O O Si O O Si Si O Si O Si Si O O O O Si Si O O O O O O O Si Si O O O Si Si Si O O Si O O O Si O O O Si O Hf Hf O Hf O O O Hf O O Hf O O O O O O Hf Hf Hf O O O O Hf O Hf Hf O O Hf Hf O O Hf O Hf Hf O Hf O Hf O Hf O O O O O Hf O O Hf O O O Hf O O O O O O O O O O O Hf O Hf In In Li Li Li O O In Li O O O O O O In", "tags": "1101100101110010011011110110010001000101000001111001001000110110100010101112221221122122211212112222111212211222211211112211221211212112212211121111111111111111", "positions_angstrom": [[7.009, 0.262, 11.369], [3.297, 6.65, 9.722], [6.627, 9.704, 5.306], [7.724, 10.482, 14.279], [7.832, 5.985, 12.307], [6.718, 4.893, 7.5], [4.509, 2.993, 8.213], [5.877, 2.937, 9.074], [7.6, 8.615, 7.598], [8.781, 1.11, 14.705], [0.364, 9.906, 14.791], [5.644, 6.373, 10.848], [5.556, 5.339, 5.163], [1.045, 4.351, 5.824], [3.905, 9.727, 9.737], [8.348, 3.036, 8.164], [1.243, 9.675, 5.437], [7.553, 4.69, 10.066], [9.355, 2.067, 11.57], [0.204, 8.68, 6.214], [3.655, 7.828, 11.915], [4.237, 4.76, 13.437], [2.276, 10.198, 12.481], [9.133, 2.979, 12.824], [4.457, 6.346, 7.283], [5.533, 0.789, 11.841], [4.077, 6.494, 11.174], [7.862, 9.688, 6.383], [9.864, 2.401, 6.127], [10.338, 0.774, 11.921], [4.021, 10.445, 8.323], [7.293, 3.114, 5.715], [2.915, 6.08, 5.19], [0.646, 2.177, 9.431], [3.371, 5.82, 8.345], [4.822, 3.277, 6.634], [7.117, 3.914, 8.744], [9.076, 9.443, 9.682], [1.555, 5.878, 6.079], [7.227, 6.079, 10.81], [3.652, 4.265, 8.763], [3.831, 10.454, 5.202], [1.917, 5.953, 7.661], [3.85, 1.557, 8.412], [6.113, 4.17, 6.162], [1.279, 0.302, 11.374], [7.809, 7.243, 9.861], [9.73, 6.387, 16.307], [7.968, 1.48, 10.922], [1.891, 1.73, 6.056], [5.171, 9.845, 7.341], [1.813, 1.551, 10.429], [8.015, 0.734, 6.872], [0.844, 2.901, 6.56], [7.18, 5.412, 13.705], [9.223, 9.119, 5.705], [2.683, 10.059, 7.487], [0.941, 3.118, 8.174], [10.489, 9.826, 9.093], [7.709, 8.726, 9.254], [2.395, 0.167, 6.001], [10.106, 2.914, 10.403], [3.623, 5.167, 11.968], [8.362, 2.306, 6.693], [10.498, 0.875, 8.701], [4.749, 7.971, 5.284], [0.517, 7.113, 5.822], [4.431, 6.442, 5.668], [1.066, 9.547, 10.29], [0.293, 8.938, 7.821], [7.684, 10.078, 12.68], [5.069, 9.499, 5.742], [10.108, 9.197, 17.219], [4.704, 2.243, 18.54], [4.706, 0.089, 15.764], [3.752, 9.212, 21.018], [4.87, 7.463, 21.306], [6.235, 0.46, 22.779], [4.358, 0.331, 19.101], [3.751, 5.717, 21.018], [4.868, 0.462, 21.304], [10.138, 7.422, 19.24], [6.704, 6.715, 14.543], [7.533, 9.206, 22.407], [3.752, 2.214, 21.016], [5.388, 8.949, 16.869], [9.003, 5.709, 21.018], [6.279, 2.206, 20.82], [8.678, 0.456, 22.829], [8.127, 4.567, 14.673], [9.333, 3.026, 14.83], [2.285, 9.21, 22.411], [9.586, 5.759, 18.254], [3.428, 3.964, 22.83], [3.685, 3.314, 13.849], [7.82, 4.588, 18.368], [8.677, 3.954, 22.828], [4.867, 3.965, 21.304], [8.682, 7.458, 22.835], [7.53, 2.205, 22.405], [5.112, 7.301, 15.428], [5.037, 4.271, 19.094], [4.998, 6.086, 17.096], [2.282, 2.212, 22.406], [2.207, 9.379, 14.636], [0.986, 3.963, 22.78], [9.004, 9.206, 21.017], [9.83, 8.321, 15.537], [2.877, 3.348, 18.751], [10.122, 7.458, 21.31], [10.118, 3.957, 21.305], [1.033, 9.201, 20.827], [7.533, 5.707, 22.407], [6.57, 1.897, 18.003], [3.984, 8.878, 18.352], [3.434, 7.465, 22.837], [8.335, 2.47, 18.556], [5.117, 7.5, 19.273], [4.232, 1.928, 16.637], [2.949, 4.49, 16.295], [6.281, 9.204, 20.823], [6.24, 7.458, 22.78], [2.566, 2.614, 15.495], [8.067, 9.103, 15.051], [6.236, 3.961, 22.778], [2.282, 5.713, 22.41], [0.769, 3.676, 14.856], [1.029, 2.206, 20.822], [9.249, 2.614, 16.866], [6.329, 5.936, 18.665], [6.28, 5.708, 20.822], [7.811, 7.251, 18.279], [1.03, 5.706, 20.824], [9.993, 3.797, 19.216], [4.353, 8.962, 14.377], [3.428, 0.464, 22.829], [9.002, 2.205, 21.014], [3.124, 0.796, 14.659], [0.991, 7.457, 22.785], [0.987, 0.462, 22.78], [9.268, 0.608, 19.11], [3.148, 5.304, 18.115], [1.279, 7.508, 14.897], [10.118, 0.457, 21.305], [8.728, 9.068, 18.782], [4.241, 9.737, 11.823], [5.224, 2.1, 13.302], [1.039, 8.225, 18.336], [2.545, 8.426, 9.816], [5.866, 4.511, 13.29], [6.689, 9.655, 10.168], [1.026, 2.588, 18.556], [10.353, 0.539, 16.383], [1.346, 1.678, 16.79], [6.246, 0.612, 14.643], [2.702, 7.345, 18.29], [3.967, 6.034, 14.402], [2.926, 9.517, 16.59], [1.066, 5.277, 17.794], [1.185, 5.587, 15.657]]}, "structure_after_r2SCAN": {"cell_angstrom": [10.5, 10.5, 28.0], "elements": "Si O O Si O O Si O O O O O O O O O O O Si Si O Si O O O O Si Si O O Si O O Si Si O Si O Si Si O O O O Si Si O O O O O O O Si Si O O O Si Si Si O O Si O O O Si O O O Si O Hf Hf O Hf O O O Hf O O Hf O O O O O O Hf Hf Hf O O O O Hf O Hf Hf O O Hf Hf O O Hf O Hf Hf O Hf O Hf O Hf O O O O O Hf O O Hf O O O Hf O O O O O O O O O O O Hf O Hf In In Li Li Li O O In Li O O O O O O In", "tags": "1101100101110010011011110110010001000101000001111001001000110110100010101112221221122122211212112222111212211222211211112211221211212112212211121111111111111111", "positions_angstrom": [[6.94, 0.375, 11.337], [3.286, 6.68, 9.693], [6.627, 9.704, 5.306], [7.529, 10.702, 14.279], [7.796, 6.09, 12.292], [6.718, 4.893, 7.5], [4.509, 2.993, 8.213], [5.88, 2.936, 9.066], [7.6, 8.615, 7.598], [8.567, 1.338, 14.712], [0.206, 10.191, 14.803], [5.605, 6.419, 10.855], [5.556, 5.339, 5.163], [1.045, 4.351, 5.824], [3.921, 9.775, 9.765], [8.348, 3.036, 8.164], [1.243, 9.675, 5.437], [7.513, 4.723, 10.065], [9.315, 2.158, 11.564], [0.204, 8.68, 6.214], [3.576, 7.923, 11.823], [4.177, 4.956, 13.45], [2.202, 10.29, 12.493], [9.124, 3.103, 12.804], [4.457, 6.346, 7.283], [5.459, 0.92, 11.76], [4.038, 6.565, 11.148], [7.862, 9.688, 6.383], [9.864, 2.401, 6.127], [10.279, 0.849, 11.904], [4.021, 10.445, 8.323], [7.293, 3.114, 5.715], [2.915, 6.08, 5.19], [0.61, 2.202, 9.431], [3.371, 5.82, 8.345], [4.822, 3.277, 6.634], [7.117, 3.914, 8.744], [9.085, 9.433, 9.682], [1.555, 5.878, 6.079], [7.186, 6.124, 10.795], [3.652, 4.265, 8.763], [3.831, 10.454, 5.202], [1.917, 5.953, 7.661], [3.85, 1.557, 8.412], [6.113, 4.17, 6.162], [1.223, 0.372, 11.366], [7.756, 7.284, 9.846], [9.559, 6.694, 16.31], [7.923, 1.583, 10.919], [1.891, 1.73, 6.056], [5.171, 9.845, 7.341], [1.778, 1.608, 10.433], [8.015, 0.734, 6.872], [0.844, 2.901, 6.56], [7.103, 5.61, 13.699], [9.223, 9.119, 5.705], [2.683, 10.059, 7.487], [0.941, 3.118, 8.174], [10.491, 9.832, 9.09], [7.695, 8.77, 9.254], [2.395, 0.167, 6.001], [10.071, 2.972, 10.377], [3.554, 5.271, 11.966], [8.362, 2.306, 6.693], [10.472, 0.887, 8.71], [4.749, 7.971, 5.284], [0.517, 7.113, 5.822], [4.431, 6.442, 5.668], [1.053, 9.597, 10.305], [0.293, 8.938, 7.821], [7.552, 10.219, 12.7], [5.069, 9.499, 5.742], [9.936, 9.49, 17.24], [4.483, 2.544, 18.522], [4.511, 0.396, 15.731], [3.496, 9.524, 20.988], [4.614, 7.775, 21.277], [5.979, 0.772, 22.749], [4.161, 0.613, 19.045], [3.495, 6.029, 20.988], [4.612, 0.774, 21.274], [9.886, 7.722, 19.214], [6.631, 6.938, 14.496], [7.277, 9.518, 22.378], [3.496, 2.526, 20.986], [5.216, 9.25, 16.815], [8.747, 6.021, 20.989], [6.023, 2.518, 20.791], [8.422, 0.768, 22.8], [8.047, 4.766, 14.671], [9.22, 3.217, 14.813], [2.029, 9.522, 22.382], [9.347, 6.065, 18.238], [3.172, 4.276, 22.801], [3.635, 3.519, 13.888], [7.592, 4.902, 18.293], [8.421, 4.267, 22.798], [4.611, 4.277, 21.274], [8.426, 7.77, 22.806], [7.274, 2.517, 22.375], [5.033, 7.577, 15.362], [4.815, 4.603, 19.043], [4.82, 6.416, 17.039], [2.026, 2.524, 22.377], [2.028, 9.61, 14.608], [0.73, 4.275, 22.75], [8.748, 9.518, 20.988], [9.66, 8.63, 15.557], [2.694, 3.671, 18.725], [9.866, 7.77, 21.28], [9.862, 4.269, 21.275], [0.777, 9.513, 20.797], [7.277, 6.019, 22.378], [6.354, 2.273, 17.962], [3.791, 9.166, 18.285], [3.178, 7.777, 22.808], [8.127, 2.749, 18.537], [4.851, 7.77, 19.235], [4.065, 2.212, 16.61], [2.771, 4.81, 16.263], [6.025, 9.516, 20.793], [5.984, 7.77, 22.751], [2.416, 2.893, 15.466], [7.85, 9.354, 15.115], [5.98, 4.273, 22.749], [2.026, 6.025, 22.38], [0.632, 3.924, 14.828], [0.773, 2.518, 20.793], [9.128, 2.876, 16.874], [6.12, 6.228, 18.644], [6.024, 6.02, 20.792], [7.578, 7.556, 18.238], [0.774, 6.018, 20.795], [9.7, 4.128, 19.21], [4.224, 9.21, 14.274], [3.172, 0.776, 22.799], [8.746, 2.517, 20.985], [2.93, 1.055, 14.634], [0.735, 7.769, 22.756], [0.731, 0.774, 22.75], [8.954, 0.888, 19.083], [2.993, 5.632, 18.078], [1.091, 7.77, 14.87], [9.862, 0.769, 21.275], [8.471, 9.373, 18.745], [4.215, 9.822, 11.938], [5.147, 2.278, 13.229], [0.825, 8.589, 18.482], [2.598, 8.467, 10.028], [5.801, 4.702, 13.293], [6.704, 9.746, 10.143], [0.789, 3.128, 18.396], [10.263, 0.792, 16.484], [1.22, 1.979, 16.783], [6.046, 0.86, 14.564], [2.454, 7.642, 18.221], [3.928, 6.276, 14.351], [2.78, 9.77, 16.52], [0.836, 5.44, 17.783], [0.974, 5.852, 15.653]]}, "run_times": ["melt and quench of 2 cells with the learned potential PET-MAD, 64 runs (160 atoms): 4,083 to 8,524 s each on 4 vCPUs (AMD EPYC).", "r²SCAN relaxation, 127 runs (160 atoms): 105 to 904 s each on 16 vCPUs (AMD EPYC, Intel Xeon).", "HSE06 single point, 4 runs (160 atoms): 442 to 1,433 s each on 16 vCPUs (AMD EPYC, Intel Xeon)."]}